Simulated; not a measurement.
{"material": "amorphous SiO₂/largely crystalline HfO₂ with an oxide layer of Tm", "family": "dipole layers between amorphous silica and largely crystalline hafnia", "design": {"dopant": "Tm", "codopant": null, "share": 50}, "added_cations_1e14_per_cm2": {"Tm": 7.26}, "method": "Learned potentials made this structure. NEP89 quenched the two films, and PET-MAD relaxed them, and then, with every mass set to 25 u, melted the middle of the stack at 5000 K, held it at 3200 K for 4.5 ps, cooled it to 1400 K in 9 ps and then to 100 K, and relaxed it. r²SCAN in our DFT code at 500 eV (PAW, Γ point, dipole correction) then relaxed it for up to 12 steps, towards 0.12 eV/Å. Atoms tagged 0 stayed where the potentials put them, and those tagged 2 moved as one body. The undoped stacks' and crystalline oxides' values were calculated beforehand in our DFT code, with the same PAW files. A threshold shift is the vacuum step of a blank, which is the same stack with a layer of HfO₂, less this stack's. The learned potential is poor for open 4f shells, so it melted Lu in place of Tm, and only the DFT relaxation tells the two apart. There Tm is trivalent, with its 4f electrons held in the core, so their levels are left out of the gap.", "check_against_measurements": "This method missed its check: for six elements, differences between mean shifts were 0.32 V off, where 0.25 was allowed and predicting no change gives 0.44. That supports a large change's direction, and not its size. The other quantities are unchecked. No measured shift was compared for Tm.", "limits": "There is no silicon channel, gate metal or fixed charge, and the layer was put at the interface by hand. The potentials have no explicit long-range electrostatics. PET-MAD's energies favour large dipoles more than r²SCAN's do, so it probably exaggerates differences between layers. The slab's free faces can set its gap. The melt's height is fixed by an assumed volume for each oxide, which the added thickness mostly repeats.", "note": "This is one small glass. Its step scatters from glass to glass by 0.6 to 1.2 V, depending on the layer, so only the mean of many is a prediction. A state's shares are as our DFT code divides it among the atoms, and another division would give other shares.", "caution": "Some of these results are doubtful; see the notes after them.", "zero_of_the_shifts": "The blank only adds HfO₂ to HfO₂, which should shift nothing, yet its vacuum step lies 0.26 ± 0.05 V from that of the stack with no layer, for an unknown cause. So the zero of these shifts is unsure by about that much, and those from the blank were mostly more negative than the measured ones.", "threshold_shift_of_all_cells_V": {"mean": -0.266, "standard_error": 0.083, "cells": 126, "mean_from_the_stack_with_no_layer": -0.01}, "r2SCAN": {"vacuum_step_hafnia_less_silica_eV": -1.372, "slab_gap_eV": 4.192, "highest_filled_state_shares": {"O": 0.95, "Si": 0.0, "Hf": 0.05, "Tm": 0.0}, "lowest_empty_state_shares": {"O": 0.49, "Si": 0.02, "Hf": 0.37, "Tm": 0.12}, "threshold_shift_V": 0.082, "largest_force_left_eV_per_angstrom": 0.119, "dopants": {"Tm": {"effective_coordination_number": 5.01, "oxygen_bond_angstrom": 2.201, "share_of_its_oxygens_on_Si": 0.32, "share_of_its_oxygens_on_Hf": 0.71}}, "Si_O_Si_bridges": 40, "oxygens_on_one_Si": 16, "O_O_bonds": 0}, "structure_from_the_learned_potentials": {"cell_angstrom": [10.5, 10.5, 29.0], "elements": "O Si O Si O O O Si Si Si Si O O O O O O O Si O O O O O O O O Si Si O O O Si Si Si Si O O O O O Si O Si Si O O Si O O O Si Si Si O O Si O O O O O O O O O O Si Si O O Si O O O Hf Hf O O O O Hf Hf O O Hf O O O Hf Hf O Hf O O O O O O Hf Hf Hf O Hf Hf O O O O O O O O O Hf Hf Hf O O O O Hf Hf O O O Hf O O Hf O Hf Hf O Hf O O O O Hf O O O O Tm O O Tm O Tm O O Tm O O Tm O Tm O Tm O O Tm O", "tags": "00011100100010000111001100100010110000110000111000011111110011111011111012211122112222122111112111222211121111111112222122222211112121212212222211111111111111111111", "positions_angstrom": [[5.39, 8.342, 5.669], [2.246, 3.444, 5.752], [2.34, 6.485, 7.736], [7.798, 1.668, 15.285], [8.916, 5.726, 10.216], [3.102, 9.807, 11.228], [1.194, 2.421, 5.035], [0.856, 8.887, 6.251], [8.996, 4.313, 9.334], [4.861, 2.137, 6.367], [2.404, 6.354, 6.107], [0.125, 1.775, 7.36], [6.939, 3.972, 12.024], [1.341, 10.381, 5.813], [5.27, 7.155, 7.984], [6.27, 3.005, 6.379], [5.158, 4.375, 8.227], [1.52, 3.932, 11.67], [7.804, 4.283, 13.358], [10.155, 7.223, 12.128], [3.773, 2.955, 5.46], [7.704, 4.504, 8.263], [2.204, 10.351, 13.654], [6.112, 7.71, 15.105], [3.962, 6.274, 5.739], [1.108, 8.76, 7.848], [2.79, 7.854, 9.734], [6.443, 4.4, 7.232], [5.823, 9.786, 6.282], [7.312, 9.922, 5.693], [7.284, 1.452, 12.064], [1.628, 7.661, 5.512], [7.299, 6.621, 15.095], [7.179, 2.698, 11.049], [0.986, 2.712, 8.34], [5.941, 8.342, 8.84], [6.418, 5.698, 6.24], [5.719, 9.681, 7.911], [7.701, 3.01, 14.398], [7.44, 10.284, 10.086], [4.353, 1.982, 7.918], [0.433, 1.247, 5.856], [5.031, 0.62, 5.809], [8.786, 10.09, 6.246], [6.286, 5.188, 17.523], [5.287, 8.606, 10.33], [6.278, 1.282, 15.682], [1.553, 7.498, 8.75], [9.752, 8.802, 5.983], [9.444, 0.815, 5.394], [1.853, 4.984, 5.417], [2.354, 2.81, 10.907], [9.778, 7.093, 10.54], [3.71, 8.342, 10.931], [7.455, 9.663, 17.414], [6.984, 5.653, 13.825], [3.283, 0.27, 12.516], [5.963, 2.482, 9.995], [0.121, 3.906, 8.987], [8.699, 10.322, 7.861], [7.519, 8.044, 8.803], [3.932, 7.421, 12.206], [3.595, 3.499, 10.108], [0.558, 6.68, 9.655], [1.59, 2.001, 9.68], [2.088, 3.343, 7.351], [9.525, 8.646, 10.058], [8.377, 9.402, 9.168], [4.743, 3.064, 9.087], [8.545, 3.038, 10.234], [9.361, 4.554, 13.241], [5.295, 6.881, 6.382], [2.378, 3.088, 15.999], [7.709, 0.601, 23.961], [7.381, 9.351, 22.148], [3.587, 7.886, 17.83], [9.236, 10.478, 17.077], [0.863, 7.586, 20.318], [10.15, 0.606, 23.91], [4.852, 9.357, 21.952], [6.011, 7.638, 20.338], [6.512, 10.17, 11.834], [1.018, 4.101, 22.436], [2.458, 4.1, 23.963], [4.899, 7.605, 23.91], [8.855, 5.851, 23.536], [10.186, 5.931, 18.623], [7.709, 4.101, 23.965], [2.132, 2.351, 22.149], [10.048, 2.487, 19.862], [6.737, 9.268, 19.371], [4.401, 4.802, 15.359], [8.773, 5.823, 19.944], [6.29, 0.557, 20.172], [2.459, 0.6, 23.963], [8.531, 8.156, 19.867], [0.848, 4.1, 20.378], [1.091, 0.541, 20.125], [7.381, 2.352, 22.149], [3.603, 5.85, 23.538], [3.604, 9.349, 23.536], [6.268, 4.102, 22.438], [4.828, 0.013, 12.979], [1.751, 5.761, 19.518], [10.252, 9.168, 19.8], [2.131, 9.351, 22.148], [2.326, 9.448, 17.838], [3.729, 1.816, 18.334], [2.284, 5.976, 14.146], [8.688, 3.84, 19.857], [4.98, 6.193, 17.721], [7.113, 5.768, 18.829], [5.996, 4.184, 20.436], [0.826, 0.646, 16.505], [4.982, 5.858, 19.884], [1.018, 0.601, 22.437], [8.855, 2.351, 23.538], [10.15, 4.106, 23.907], [10.104, 2.358, 21.952], [0.722, 2.568, 18.241], [7.71, 7.601, 23.962], [1.019, 7.601, 22.435], [8.854, 9.351, 23.537], [2.459, 7.599, 23.961], [10.103, 9.36, 21.951], [10.102, 5.86, 21.951], [2.168, 9.759, 15.535], [10.159, 8.836, 17.804], [5.828, 3.634, 17.674], [2.482, 5.066, 15.883], [2.131, 5.849, 22.148], [2.008, 0.911, 18.302], [6.268, 7.601, 22.437], [3.334, 7.161, 19.67], [6.268, 0.6, 22.436], [5.148, 9.098, 18.07], [7.382, 5.85, 22.15], [10.15, 7.606, 23.907], [8.626, 0.24, 14.944], [3.604, 2.35, 23.538], [4.854, 2.357, 21.954], [4.899, 4.105, 23.909], [4.9, 0.602, 23.909], [4.852, 5.86, 21.953], [10.374, 6.944, 16.636], [0.371, 4.951, 15.806], [8.759, 2.043, 16.587], [0.242, 2.887, 16.241], [3.791, 0.443, 15.98], [0.689, 5.373, 12.834], [3.589, 8.188, 15.698], [3.406, 4.618, 19.534], [9.468, 8.752, 13.707], [7.622, 9.001, 12.809], [2.048, 6.361, 17.463], [4.488, 2.528, 16.253], [2.974, 1.77, 12.001], [5.611, 9.71, 16.01], [7.299, 5.564, 16.33], [4.38, 6.68, 14.095], [8.765, 7.303, 15.11], [0.568, 8.519, 15.212], [5.228, 2.423, 19.699], [9.271, 0.574, 19.05]]}, "structure_after_r2SCAN": {"cell_angstrom": [10.5, 10.5, 29.0], "elements": "O Si O Si O O O Si Si Si Si O O O O O O O Si O O O O O O O O Si Si O O O Si Si Si Si O O O O O Si O Si Si O O Si O O O Si Si Si O O Si O O O O O O O O O O Si Si O O Si O O O Hf Hf O O O O Hf Hf O O Hf O O O Hf Hf O Hf O O O O O O Hf Hf Hf O Hf Hf O O O O O O O O O Hf Hf Hf O O O O Hf Hf O O O Hf O O Hf O Hf Hf O Hf O O O O Hf O O O O Tm O O Tm O Tm O O Tm O O Tm O Tm O Tm O O Tm O", "tags": "00011100100010000111001100100010110000110000111000011111110011111011111012211122112222122111112111222211121111111112222122222211112121212212222211111111111111111111", "positions_angstrom": [[5.39, 8.342, 5.669], [2.246, 3.444, 5.752], [2.34, 6.485, 7.736], [7.527, 1.8, 15.2], [8.908, 5.716, 10.189], [3.162, 9.936, 11.105], [1.194, 2.421, 5.035], [0.856, 8.887, 6.251], [8.989, 4.294, 9.329], [4.861, 2.137, 6.367], [2.404, 6.354, 6.107], [0.125, 1.775, 7.36], [6.762, 4.022, 11.894], [1.341, 10.381, 5.813], [5.27, 7.155, 7.984], [6.27, 3.005, 6.379], [5.158, 4.375, 8.227], [1.432, 3.926, 11.728], [7.55, 4.354, 13.264], [10.079, 7.177, 12.127], [3.773, 2.955, 5.46], [7.704, 4.504, 8.263], [2.044, 10.338, 13.471], [5.951, 7.817, 15.013], [3.962, 6.274, 5.739], [1.108, 8.76, 7.848], [2.793, 7.914, 9.685], [6.443, 4.4, 7.232], [5.823, 9.786, 6.282], [7.312, 9.922, 5.693], [7.198, 1.489, 12.065], [1.628, 7.661, 5.512], [7.124, 6.723, 14.959], [7.11, 2.706, 11.009], [0.986, 2.712, 8.34], [5.941, 8.342, 8.84], [6.418, 5.698, 6.24], [5.719, 9.681, 7.911], [7.322, 3.147, 14.341], [7.46, 10.312, 10.098], [4.353, 1.982, 7.918], [0.433, 1.247, 5.856], [5.031, 0.62, 5.809], [8.786, 10.09, 6.246], [6.019, 5.319, 17.368], [5.295, 8.64, 10.318], [6.035, 1.384, 15.646], [1.553, 7.498, 8.75], [9.752, 8.802, 5.983], [9.444, 0.815, 5.394], [1.853, 4.984, 5.417], [2.315, 2.86, 10.925], [9.764, 7.072, 10.524], [3.699, 8.433, 10.866], [7.196, 9.763, 17.274], [6.767, 5.766, 13.682], [3.23, 0.312, 12.473], [5.912, 2.436, 9.955], [0.121, 3.906, 8.987], [8.699, 10.322, 7.861], [7.52, 8.057, 8.809], [3.859, 7.536, 12.154], [3.552, 3.548, 10.102], [0.57, 6.687, 9.672], [1.577, 2.019, 9.695], [2.088, 3.343, 7.351], [9.515, 8.64, 10.079], [8.377, 9.414, 9.179], [4.699, 3.077, 9.083], [8.508, 3.033, 10.238], [9.122, 4.515, 13.178], [5.295, 6.881, 6.382], [2.138, 3.217, 15.894], [7.383, 0.746, 23.798], [7.055, 9.496, 21.984], [3.316, 8.05, 17.705], [8.958, 10.591, 16.927], [0.549, 7.711, 20.156], [9.824, 0.751, 23.747], [4.526, 9.503, 21.788], [5.714, 7.782, 20.175], [6.413, 10.208, 11.79], [0.693, 4.246, 22.273], [2.132, 4.245, 23.8], [4.573, 7.751, 23.746], [8.529, 5.996, 23.373], [9.895, 6.041, 18.441], [7.383, 4.246, 23.802], [1.806, 2.496, 21.986], [9.744, 2.648, 19.69], [6.455, 9.406, 19.222], [4.231, 4.835, 15.274], [8.496, 5.983, 19.788], [5.992, 0.694, 20.018], [2.133, 0.745, 23.799], [8.249, 8.287, 19.703], [0.542, 4.242, 20.213], [0.802, 0.693, 19.962], [7.055, 2.498, 21.986], [3.278, 5.996, 23.374], [3.278, 9.495, 23.373], [5.943, 4.248, 22.275], [4.745, 0.005, 13.028], [1.474, 5.894, 19.376], [9.969, 9.312, 19.638], [1.805, 9.496, 21.985], [2.061, 9.608, 17.68], [3.447, 1.922, 18.167], [2.219, 6.088, 14.069], [8.392, 3.995, 19.705], [4.693, 6.318, 17.542], [6.817, 5.921, 18.682], [5.704, 4.333, 20.284], [0.579, 0.788, 16.312], [4.702, 5.998, 19.723], [0.692, 0.746, 22.274], [8.529, 2.497, 23.375], [9.824, 4.252, 23.744], [9.778, 2.504, 21.789], [0.411, 2.722, 18.052], [7.384, 7.746, 23.799], [0.693, 7.747, 22.271], [8.528, 9.496, 23.374], [2.133, 7.745, 23.798], [9.777, 9.506, 21.788], [9.776, 6.005, 21.788], [1.962, 9.88, 15.403], [9.901, 8.96, 17.641], [5.57, 3.767, 17.562], [2.334, 5.182, 15.807], [1.805, 5.995, 21.985], [1.703, 1.074, 18.139], [5.942, 7.746, 22.274], [3.045, 7.292, 19.529], [5.942, 0.746, 22.273], [4.874, 9.238, 17.931], [7.056, 5.996, 21.987], [9.824, 7.752, 23.744], [8.357, 0.388, 14.834], [3.278, 2.496, 23.375], [4.528, 2.502, 21.791], [4.573, 4.25, 23.746], [4.574, 0.748, 23.746], [4.526, 6.005, 21.79], [10.174, 7.05, 16.493], [0.238, 5.091, 15.459], [8.509, 2.186, 16.478], [-0.002, 2.998, 16.014], [3.548, 0.578, 15.779], [0.522, 5.323, 12.973], [3.394, 8.322, 15.59], [3.118, 4.744, 19.353], [9.393, 8.796, 13.528], [7.491, 9.011, 12.736], [1.771, 6.497, 17.323], [4.258, 2.637, 16.122], [2.98, 1.841, 12.019], [5.363, 9.813, 15.843], [7.078, 5.675, 16.199], [4.268, 6.74, 14.006], [8.6, 7.365, 14.937], [0.368, 8.617, 15.091], [4.928, 2.57, 19.542], [8.994, 0.698, 18.891]]}, "notes_on_the_results": {"known_limit": "Where our DFT code holds a lanthanide's 4f shell in the core, it uses pslibrary's PAW files with an added f projector. That projector was set by agreement with VASP, so a repeat in VASP isn't wholly independent. "}, "run_times": ["melt and quench of 2 cells with the learned potential PET-MAD, 64 runs (164 atoms): 2,026 to 4,630 s each on 4 vCPUs (AMD EPYC, Intel Xeon).", "r²SCAN relaxation in our DFT code, 127 runs (164 atoms): 117 to 1,345 s each on 16 vCPUs (AMD EPYC, Intel Xeon).", "HSE06 single point in our DFT code, 4 runs (164 atoms): 503 to 930 s each on 16 vCPUs (AMD EPYC, Intel Xeon)."]}